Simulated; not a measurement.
{"what": "the N 1s and Ga 2p XPS lines at a defect", "defect": "interstitial H", "place": "5.1 Å into the GaN from interface 2, the N face, (000-1), of GaN under Al₂SiO₅", "stack": "Al₂SiO₅ on GaN(0001)", "model": "The clean cell has 275 atoms and is 11.5 × 11.5 Å in the plane. It repeats 13 Å of GaN and 11 Å of amorphous Al₂SiO₅, with no vacuum. The cell is a periodic stack of 13 Å of GaN(0001), at its own r²SCAN lattice in the plane, and 11 Å of amorphous Al₂SiO₅, of about 2.8 g/cm³. The channel's two faces have 14 Ga–O, 7 N–Al, 5 N–Si, 3 N–H and 1 Ga–H bonds. The film has just enough oxygen to close every shell. The learned potentials NEP89 and PET-MAD melted the film and cooled it over about 110 ps, with restraints that kept the faces' chosen bonds, the layers and a small dipole, and kept it from crystallising. It was chosen from several such quenches for a clean gap and a weak field in the channel, in r²SCAN. r²SCAN made and undid 12 defects in it, to let it settle, and relaxed its atoms and its period. A real interface has many local structures, and this is only one model.", "method": "XPS binding energies by ΔSCF in VASP 6.6.1, with plane waves to 420 eV and PAW potentials, in the screened hybrid HSE06, the meta-GGA r²SCAN and the GGA PBEsol, each self-consistent. A binding energy is the total energy with one core electron taken from one atom, less the ground state's, with the atoms held. The valence electrons relax about the hole. The hole is spherical and has no spin, and the other core electrons are frozen, so there are no multiplets, spin–orbit splittings, satellites or widths. The structures were relaxed beforehand in our DFT code's HSE06. The runs have the one k-point (¼, ¼, ¼). The electron leaves the cell, and the hole's periodic images are removed by this study's own solution of Komsa and Pasquarello's model, with the layers' calculated optical permittivities. That leaves a lone hole at its nearest interface, with the thick layer on each side going on for ever, and with any layer of under 8.5 Å between them as it is. No layer has free carriers. The defect has the lowest form that a search found near its site, from starts that were built by rule or proposed by learned potentials. It's named as it was built, and its bonds show what it became. Only a few of the added and near atoms have a hole. Most near ones were picked for a bond to an added atom or for the largest change of their potential in our DFT code, so they aren't typical. Each charge has the spin that a search for lower electronic states found in our DFT code, and keeps it with the hole. Of the charges that stayed at the defect, those given are up to three that HSE06 has lowest as the Fermi level crosses the gap of GaN, with the one at its top, and the neutral one of a bare O vacancy. None under −4 was tried, and those over +4 only for some impurities and added protons. The defect's own images are removed by that model too, with static permittivities, and its cell is lined up with the clean stack at the far atoms. The PAW files are Al_GW, Ga_d, H, N, O and Si_GW. VASP's warning from BRMIX comes once, as a charged cell's run starts from neutral atoms' densities, and is harmless there. Where mixing didn't settle, a run went on by direct minimisation, and any error from FEXCP is that first try's.", "known_errors": "Against measurements, this study's HSE06 values (r²SCAN's at metals) were off on average by 0.32 eV (28.4%) in 55 shifts of atoms at interfaces or defects (with the right sign in 50 of the 51 of 0.3 eV or more), 0.33 eV (12.1%) in 16 shifts between layers (with the right sign in 16 of the 16 of 0.3 eV or more) and 0.42 eV (42% of a typical shift of 1 eV) in 38 lines counted from another element's or from a metal's Fermi level. Our marks are 25% with nine right signs in ten for each of the first two groups, and 0.5 eV for the third. By those, the first misses. Without GeO₂'s values, whose miss led us to change Ge's PAW file, the first group was 0.29 eV (26.6%) off, and the first misses. 49 more measured values have no calculated one. A measured peak's assignment to a bonding is itself often inferred, and some were measured on another shell, as Ga's and Ge's 3d. Of the shifts in the first two groups, Ga's 6 were 0.39 eV (55%) off, too small. As a test of the frozen core, HSE06's shifts between gas molecules were set against all-electron ΔSCF in PySCF: N 1s was, on average over 5 shifts, 0.07 eV (2%) off; Ga 2p was, on average over 2 shifts, 0.08 eV (5%) too large. In r²SCAN, a cell of twice the area moved six shifts in three clean stacks by up to 0.04 eV (4% of a shift of 1 eV), and a 4 × 4 mesh of k-points by up to 0.01. A shift between two layers includes this model's interface dipole. Its error can only be judged from the band offsets, which have the functional's own error too. Over this study's defects the size checks average 0.02, 0.03 and 0.07 eV at charges 0, ±1 and ±2 (about 9, 3 and 6% of the initial-state changes), though far-reaching forms have none. At ±3 and ±4, where few have one, the correction for the defect's images averages 0.4 eV (25%). No higher charge has one, so those are the least sure. ", "conventions": "A shift is positive where the binding energy is higher, and counts from a layer's mean line in the clean stack: N 1s and Ga 2p from that of the GaN. A mean line is that of the layer's regular inner atoms, with their mean initial state and the mean screening of up to three of them. A shift's initial-state part is that of the core's Kohn–Sham level in the ground state, and its final-state part is the rest, which comes from how the hole is screened. Each binding energy is calculated as a difference from the same line in a gas, and put on an absolute scale by the measured N 1s at 405.56 eV in NH₃ (as given in Huang, J. Chem. Theory Comput., 20, 7990, 2024). A shift uses no measured value. The valence edge of GaN is its bulk's, at the layer's middle in the clean stack, in each functional's own bands, and a crystal's includes spin–orbit coupling. Its distance from this cell's last filled level is our DFT code's, with r²SCAN's for PBEsol. A measurement from the Fermi level is higher by that level's height over the edge. An IAO charge is an atom's charge in our DFT code's intrinsic atomic orbitals, in HSE06, without the hole. Atoms keep their numbers in the clean stack. A depth counts from the plane that divides two layers, which an interface's own atoms can lie on either side of. Interface 1 is the Ga face, (0001), of GaN under Al₂SiO₅. Interface 2 is the N face, (000-1), of GaN under Al₂SiO₅. Added atoms follow the last. A change is an atom's binding energy with the defect, less its own in the clean stack. Places in Å count from the defect's centre, with z across the layers. A size check is what a cell of twice the area, relaxed again, would add to a line's initial-state part, going by the potential at that atom in our DFT code's HSE06. The values don't include it.", "mean_lines_of_the_clean_stack": [{"line": "Ga 2p", "layer": "GaN", "inner_atoms": 45, "of_which_a_hole_counts_in_the_mean": 1, "shift_eV": "the zero", "Ga 2p binding energy from the valence edge of GaN, less that of gaseous GaCl₃ from the vacuum, eV": {"HSE06": -11.12, "r²SCAN": -10.54, "PBEsol": -10.21}, "standard_deviation_of_their_initial_state_shifts_in_PBEsol_eV": 0.05, "slope_of_the_layer's_initial_state_shifts_along_z_in_PBEsol_eV_per_nm": 0.02, "part of the line that is screening by the other layers, in the continuum model, eV": 0.04}, {"line": "N 1s", "layer": "GaN", "inner_atoms": 45, "of_which_a_hole_counts_in_the_mean": 1, "shift_eV": "the zero", "N 1s binding energy from the valence edge of GaN, eV": {"HSE06": 395.26, "r²SCAN": 395.72, "PBEsol": 396.19}, "standard_deviation_of_their_initial_state_shifts_in_PBEsol_eV": 0.06, "slope_of_the_layer's_initial_state_shifts_along_z_in_PBEsol_eV_per_nm": 0.02, "part of the line that is screening by the other layers, in the continuum model, eV": 0.04}], "the_same_atoms_in_the_clean_stack": [{"atom": "N70", "place": "6.1 Å into the GaN from interface 2", "bonds_angstrom": {"Ga84": 1.943, "Ga85": 1.944, "Ga88": 1.95, "Ga55": 1.957}, "iao_charge": -0.85, "N 1s shift, eV": {"HSE06": 0.05, "r²SCAN": 0.04, "PBEsol": 0.04}, "parts_of_PBEsol's_shift_eV": {"initial_state": 0.03, "final_state": 0.01}}, {"atom": "Ga60", "place": "4.2 Å into the GaN from interface 2", "bonds_angstrom": {"N45": 1.933, "N31": 1.938, "N75": 1.945, "N39": 1.972}, "iao_charge": 0.86, "Ga 2p shift, eV": {"HSE06": 0.11, "r²SCAN": 0.1, "PBEsol": 0.1}, "parts_of_PBEsol's_shift_eV": {"initial_state": 0.07, "final_state": 0.03}}, {"atom": "Ga55", "place": "4.2 Å into the GaN from interface 2", "bonds_angstrom": {"N43": 1.94, "N40": 1.941, "N70": 1.957, "N39": 1.959}, "iao_charge": 0.85, "Ga 2p shift, eV": {"HSE06": 0.06, "r²SCAN": 0.06, "PBEsol": 0.05}, "parts_of_PBEsol's_shift_eV": {"initial_state": 0.03, "final_state": 0.02}}], "with_the_defect": [{"charge": "+1", "net_spin_moment_mu_B": 0, "Fermi levels at which our DFT code's HSE06 has it lowest of the charges that stayed at the defect, in eV over the valence edge of GaN where that layer comes nearest, in a gap of 3.21 eV": [0.0, 2.77], "place": "5.4 Å into the GaN from interface 2", "new_bonds_angstrom": {"Ga55–H276": 1.95, "N70–H276": 1.01}, "broken_bonds_angstrom": {"Ga55–N70": 2.93}, "atoms_with_a_hole": [{"atom": "N70", "which": "bonded to the added H", "place": "6.4 Å into the GaN from interface 2", "bonds_angstrom": {"H276": 1.006, "Ga85": 1.954, "Ga84": 1.954, "Ga88": 1.959}, "iao_charge": -0.79, "N 1s shift, eV": {"HSE06": 1.32, "r²SCAN": 1.31, "PBEsol": 1.14}, "parts_of_PBEsol's_shift_eV": {"initial_state": 0.76, "final_state": 0.38}, "change_eV": {"HSE06": 1.27, "r²SCAN": 1.26, "PBEsol": 1.1}, "parts_of_PBEsol's_change_eV": {"initial_state": 0.72, "final_state": 0.38}, "size_check_eV": 0.04}, {"atom": "Ga60", "which": "3.4 Å from the defect's centre", "place": "4.2 Å into the GaN from interface 2", "bonds_angstrom": {"N45": 1.929, "N31": 1.932, "N75": 1.943, "N39": 1.99}, "iao_charge": 0.86, "Ga 2p shift, eV": {"HSE06": 0.5, "r²SCAN": 0.48, "PBEsol": 0.46}, "parts_of_PBEsol's_shift_eV": {"initial_state": 0.43, "final_state": 0.03}, "change_eV": {"HSE06": 0.4, "r²SCAN": 0.38, "PBEsol": 0.36}, "parts_of_PBEsol's_change_eV": {"initial_state": 0.36, "final_state": 0.0}, "size_check_eV": 0.05}, {"atom": "Ga55", "which": "bonded to the added H", "place": "3.4 Å into the GaN from interface 2", "bonds_angstrom": {"N40": 1.869, "N39": 1.88, "N43": 1.887, "H276": 1.946}, "iao_charge": 0.86, "Ga 2p shift, eV": {"HSE06": 1.32, "r²SCAN": 1.27, "PBEsol": 1.2}, "parts_of_PBEsol's_shift_eV": {"initial_state": 1.3, "final_state": -0.1}, "change_eV": {"HSE06": 1.26, "r²SCAN": 1.21, "PBEsol": 1.15}, "parts_of_PBEsol's_change_eV": {"initial_state": 1.27, "final_state": -0.12}, "size_check_eV": 0.04}], "near_atoms_angstrom": {"H276": [0.0, 0.0, 0.0], "N70": [-0.15, -0.02, 0.99], "Ga55": [-0.22, -0.03, -1.93], "Ga88": [1.67, 0.51, 1.5], "Ga84": [-0.62, -1.86, 1.46], "Ga85": [-1.53, 1.28, 1.43], "N43": [1.59, 0.49, -1.85], "N40": [-1.55, 1.28, -1.95], "N39": [-0.65, -1.86, -2.0], "N61": [2.92, -0.79, 0.81], "N73": [2.05, 2.26, 0.77], "Ga46": [2.9, -0.8, -1.14], "N75": [0.71, -3.07, 0.77], "Ga58": [2.03, 2.28, -1.18], "N71": [-1.05, 3.03, 0.74], "Ga60": [0.7, -3.07, -1.17], "N66": [-2.37, -2.31, 0.73]}, "PBEsol's initial-state changes of the near atoms' lines, with no hole, eV": {"N70 1s": 0.72, "Ga55 2p": 1.27, "Ga88 2p": 0.36, "Ga84 2p": 0.38, "Ga85 2p": 0.37, "N43 1s": 0.67, "N40 1s": 0.59, "N39 1s": 0.58, "N61 1s": 0.34, "N73 1s": 0.33, "Ga46 2p": 0.38, "N75 1s": 0.33, "Ga58 2p": 0.37, "N71 1s": 0.32, "Ga60 2p": 0.36, "N66 1s": 0.33}}, {"charge": "−1", "net_spin_moment_mu_B": 0, "Fermi levels at which our DFT code's HSE06 has it lowest of the charges that stayed at the defect, in eV over the valence edge of GaN where that layer comes nearest, in a gap of 3.21 eV": [2.78, 3.21], "place": "4.9 Å into the GaN from interface 2", "new_bonds_angstrom": {"Ga46–H276": 1.87, "Ga55–H276": 1.83, "Ga60–H276": 1.78}, "atoms_with_a_hole": [{"atom": "N70", "which": "2.3 Å from the defect's centre", "place": "6.2 Å into the GaN from interface 2", "bonds_angstrom": {"Ga85": 1.903, "Ga84": 1.944, "Ga88": 1.946, "Ga55": 1.995}, "iao_charge": -0.85, "N 1s shift, eV": {"HSE06": -0.58, "r²SCAN": -0.56, "PBEsol": -0.53}, "parts_of_PBEsol's_shift_eV": {"initial_state": -0.49, "final_state": -0.04}, "change_eV": {"HSE06": -0.62, "r²SCAN": -0.61, "PBEsol": -0.57}, "parts_of_PBEsol's_change_eV": {"initial_state": -0.53, "final_state": -0.04}, "size_check_eV": -0.01}, {"atom": "Ga60", "which": "bonded to the added H", "place": "4.2 Å into the GaN from interface 2", "bonds_angstrom": {"H276": 1.778, "N31": 1.966, "N75": 1.988, "N45": 2.01, "N39": 2.016}, "iao_charge": 0.82, "Ga 2p shift, eV": {"HSE06": -0.66, "r²SCAN": -0.67, "PBEsol": -0.65}, "parts_of_PBEsol's_shift_eV": {"initial_state": -0.64, "final_state": -0.01}, "change_eV": {"HSE06": -0.77, "r²SCAN": -0.77, "PBEsol": -0.75}, "parts_of_PBEsol's_change_eV": {"initial_state": -0.71, "final_state": -0.04}, "size_check_eV": -0.01}, {"atom": "Ga55", "which": "bonded to the added H", "place": "4.2 Å into the GaN from interface 2", "bonds_angstrom": {"H276": 1.832, "N43": 1.964, "N39": 1.989, "N70": 1.995, "N40": 2.016}, "iao_charge": 0.82, "Ga 2p shift, eV": {"HSE06": -0.64, "r²SCAN": -0.64, "PBEsol": -0.62}, "parts_of_PBEsol's_shift_eV": {"initial_state": -0.63, "final_state": 0.01}, "change_eV": {"HSE06": -0.7, "r²SCAN": -0.7, "PBEsol": -0.68}, "parts_of_PBEsol's_change_eV": {"initial_state": -0.66, "final_state": -0.02}, "size_check_eV": -0.02}], "near_atoms_angstrom": {"H276": [0.0, 0.0, 0.0], "Ga60": [-0.37, -1.63, -0.61], "Ga55": [-1.21, 1.21, -0.67], "Ga46": [1.7, 0.49, -0.6], "N70": [-1.31, 1.32, 1.32], "N75": [-0.4, -1.82, 1.37], "N31": [1.45, -1.33, -1.3], "N43": [0.51, 1.88, -1.34], "N61": [1.86, 0.52, 1.37], "N39": [-1.8, -0.51, -1.48], "Ga84": [-1.69, -0.49, 1.92], "Ga88": [0.49, 1.78, 1.91], "Ga76": [1.37, -1.27, 1.96], "Ga51": [-3.5, -1.0, -0.73], "Ga16": [1.4, -1.28, -3.18], "Ga28": [0.5, 1.84, -3.25], "N45": [-0.79, -3.5, -1.21]}, "PBEsol's initial-state changes of the near atoms' lines, with no hole, eV": {"Ga60 2p": -0.71, "Ga55 2p": -0.66, "Ga46 2p": -0.64, "N70 1s": -0.53, "N75 1s": -0.57, "N31 1s": -0.76, "N43 1s": -0.73, "N61 1s": -0.46, "N39 1s": -0.78, "Ga84 2p": -0.34, "Ga88 2p": -0.33, "Ga76 2p": -0.34, "Ga51 2p": -0.41, "Ga16 2p": -0.44, "Ga28 2p": -0.43, "N45 1s": -0.41}}], "agreement_of_the_functionals_on_the_changes": {"margin": 0.1, "all methods": {"on_each_atom's_sign": {"agree": 6, "disagree": 0}, "on_each_pair's_order": {"agree": 12, "disagree": 0, "too_close_to_tell": 3}}, "r²SCAN against HSE06": {"on_each_atom's_sign": {"agree": 6, "disagree": 0}, "on_each_pair's_order": {"agree": 12, "disagree": 0, "too_close_to_tell": 3}, "mean_difference": -0.0117, "mean_absolute_difference_as_percent_of_the_mean_size": 1.8, "mean_absolute_difference_in_changes_between_atoms_as_percent_of_their_mean_size": 2.2}, "PBEsol against HSE06": {"on_each_atom's_sign": {"agree": 6, "disagree": 0}, "on_each_pair's_order": {"agree": 12, "disagree": 0, "too_close_to_tell": 3}, "mean_difference": -0.0383, "mean_absolute_difference_as_percent_of_the_mean_size": 8.2, "mean_absolute_difference_in_changes_between_atoms_as_percent_of_their_mean_size": 9.1}}, "median minutes for one hole on 32 CPUs, with each functional starting from the last one's orbitals": {"PBEsol": 7.1, "r²SCAN": 6.0, "HSE06": 49.1}, "run_times": ["single points of the ground state in VASP, in PBEsol, then r²SCAN, then HSE06, 3 runs (275 to 276 atoms): 3,941 to 5,442 s each on 32 vCPUs (AMD EPYC, Intel Xeon).", "single points with a core hole in VASP, in PBEsol, then r²SCAN, then HSE06, 11 runs (275 to 276 atoms): 2,684 to 4,963 s each on 32 vCPUs (AMD EPYC, Intel Xeon)."]}